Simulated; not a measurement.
{"formula": "Mg2TiPt9", "space_group": "P4/mmm", "property": "plasma frequency and Fermi velocity", "method": {"name": "r²SCAN", "program": "The DFT code and BoltzTraP2 26.3.1", "known_error": "In our tests on 28 metals, its plasma frequencies missed the measured ones by 13% in the median and were mostly too high, most of all in the magnets Fe and FeSn, at 1.7 and 2.6 times the measured."}, "notes": ["BoltzTraP2 interpolated the bands from 4800 irreducible k-points. The sums over the Fermi surface are at 300 K, without spin–orbit coupling. The plasma frequency is Drude's, unscreened. All electrons are taken to have one mean free path λ, which isn't calculated. Correlations that make electrons heavier are left out."], "values": {"plasma_frequency_eV": 4.78, "rms_fermi_velocity_1e5_m_per_s": 4.15, "resistivity_times_mean_free_path_1e-16_ohm_m2": 9.74, "lowest_plasma_frequency_eV": 4.26, "highest_plasma_frequency_eV": 5.02, "resistivity_times_mean_free_path_along_best_axis_1e-16_ohm_m2": 8.84, "resistivity_times_mean_free_path_along_worst_axis_1e-16_ohm_m2": 12.2}, "structure": {"cell": {"a": 3.924, "c": 11.758}, "sites": [["Mg", "2g", 0, 0, 0.3351], ["Ti", "1a", 0, 0, 0], ["Pt", "1c", 0.5, 0.5, 0], ["Pt", "2e", 0, 0.5, 0.5], ["Pt", "2h", 0.5, 0.5, 0.3318], ["Pt", "4i", 0, 0.5, 0.1628]], "relaxed_in": "r²SCAN", "starting_structure": "a calculated one from the Alexandria database"}, "ground_state": {"method": "r²SCAN", "program": "dft", "energy_above_hull_meV_per_atom": 4, "magnetic_order": "none"}, "notes_on_the_results": {"notes": ["The plasma frequency is 5.02 eV in the ab plane and 4.26 along c, with a root mean square of 4.78. On their own k-mesh, these sums have 0.76 states per eV and atom at the Fermi level.", "The resistivity times λ is 8.84 × 10⁻¹⁶ Ω m² in the ab plane and 12.2 along c, with a harmonic mean of 9.74."]}, "run_times": {"this_property": ["r²SCAN single point with band energies (12 atoms, 256 k-points, bands at 56 k-points): 17 s on 4 vCPUs (AMD EPYC).", "r²SCAN single point with band energies, 16 runs (12 atoms, 256 k-points): from 13 s (bands at 126 k-points) to 36 s (bands at 800 k-points) on 16 vCPUs (AMD EPYC), summing to 6.4 min.", "BoltzTraP2, band interpolation and Boltzmann transport, 5 runs (12 atoms, 11 bands): from 7 s (56 irreducible k-points) to 31 s (1,800 irreducible k-points) on 4 vCPUs (Intel Xeon), summing to 64 s.", "BoltzTraP2, band interpolation and Boltzmann transport (12 atoms, 11 bands, 4,800 irreducible k-points): 2.5 min on 32 vCPUs (AMD EPYC).", "Together these used 3.1 vCPU-hours."]}}